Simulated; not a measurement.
{"formula": "MnZnGa", "space_group": "Cmcm", "property": "Bader charges", "method": {"name": "r²SCAN, with Bader's analysis of the density", "program": "our DFT code", "known_error": "In our tests on over 100 crystals, our DFT code's and VASP's mean charges of an element differed by 0.01 e in the median, and by about 0.3 e at most, in perchlorates, where our DFT code's match a calculation with all the electrons."}, "notes": ["A Bader charge is not an oxidation state: in a salt it's usually smaller, and in an alloy it also counts how the atoms share the space.", "Our own script averages the atoms' charges, and gives any maximum of the density on a bond between two like atoms of a non-metal or metalloid to those atoms.", "Electrons between the atoms, as in an electride, count as an atom's unless the density has a maximum there.", "The remaining notes are on the crystal's structure and ground state.", "A non-collinear magnetic order, of which none was calculated, may be lower.", "r²SCAN can give a metal moments that are too large, or that the real one lacks, and can choose the wrong order.", "r²SCAN's large moments on Mn made several metals' volumes over 5% too large in our tests."], "caution": "The crystal's structure or ground state is in some doubt; see the notes after the results.", "values": {"mean_charges_e": {"Mn": 0.32, "Zn": -0.07, "Ga": -0.24}, "mean_basin_volumes_Å3": {"Mn": 12.9, "Zn": 14.3, "Ga": 16.3}}, "structure": {"cell": {"a": 3.92, "b": 11.363, "c": 3.9}, "sites": [["Mn", "4c", 0, 0.2484, 0.25], ["Zn", "4c", 0, 0.9145, 0.25], ["Ga", "4c", 0, 0.5916, 0.25]], "relaxed_in": "r²SCAN", "starting_structure": "a calculated one from the Alexandria database"}, "ground_state": {"method": "r²SCAN", "program": "our DFT code", "energy_above_hull_meV_per_atom": 76, "magnetic_order": "antiferromagnetic"}, "notes_on_the_results": {"notes": ["The remaining notes are on the crystal's structure and ground state.", "In its magnetic order, a distortion strains the crystal by up to 0.4% and shifts atoms by up to 0.04 Å, which is averaged out in the structure that is given."]}, "run_times": {"this_property": ["Our DFT code, r²SCAN single point with Bader charges (12 atoms, 540 k-points, spin-polarised): 40 s on 16 vCPUs (Intel Xeon)."]}}